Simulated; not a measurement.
{"material": "amorphous ZnSnO₃", "defect": "Si in place of Zn", "method": "These results are calculated by density functional theory, in the hybrid HSE06 unless a key names another functional. The film is modelled by 6 periodic cells, with no surface, which were chosen from 8 for a low energy and a wide gap. First the learned potential PET-MAD-S 1.6 quenched them from the melt at about 60 K/ps, with springs to keep hot anions from pairing. r²SCAN then aged each by keeping whichever of over 100 local disturbances lowered it, and r²SCAN+rVV10 relaxed it to zero stress. Plain r²SCAN then relaxed its atoms once more. Each site is a random Zn atom of a cell. The film only relaxes about the defect, and isn't melted or annealed with it, so an impurity that was there during growth may be bonded otherwise. Our plane-wave PAW DFT code relaxed each charge at fixed volume and spin, first in r²SCAN (500 eV) from distorted starts and from the neighbouring charges' structures, and then in HSE06 (450 eV) from the best of those, at the k-point (¼, ¼, ¼), with Γ too for the band edges. Spin–orbit coupling and zero-point motion are left out. Charged cells have Kumagai and Oba's correction, and vertical levels that of Gake et al., both in our own code, with the film's dielectric constants from perturbation theory in r²SCAN, at Γ in one to three of its cells. A carrier that is trapped away from the defect gets a point charge of its own, even in a neutral cell. Where such a neutral has one pair and no spin, the defect's point charge is shifted by the dipole of the ions' moves. With a distant carrier the correction is rough, and can be off by more than the error stated below.", "known_error": "In our tests, mostly on vacancies, H and main-group guests in oxides and nitrides, a site's thermodynamic level in HSE06 moved by 0.05 eV in VASP at the same structures (root mean square), by 0.2 in a cell four times as large, and by 0.2 with 60% more starts, which moved a mean of six sites by 0.1. Most hardly moved, and a few by 1 eV or more. Those starts moved HSE06's vertical levels by 0.4 eV, and formation energies in both HSE06 and r²SCAN by 0.2, apart from two sites in Si₃N₄. Where we compared them, HSE06's gaps of such cells lay from about 1.5 eV under measured ones (SiO₂ and AlN) to about 1 over (Nb₂O₅), so whether a level near an edge is in a real film's gap isn't settled.", "check_against_measurements": "In HSE06, eleven vertical levels in amorphous oxides were 0.9 eV from measured absorption, photoemission and detrapping energies (root mean square), which misses our bar of 0.6, though an absorption also has the attraction that these leave out. The error in a change was 1.2 eV, against 2.1 for predicting none. HSE06's thermodynamic levels in two silicate glasses failed against redox potentials in melts: under 80% of pairs were in order, and changes were worse than predicting none. A melt compensates each charge and these cells don't, and the errors follow the defect's charge, by about 1 eV for each unit.", "definitions": "A level is the Fermi level at which two relaxed charges are equal in energy, whatever barrier lies between them. A vertical level keeps the atoms of its first charge, and has no attraction between electron and hole. Each method's edges are its own highest filled and lowest empty levels of the same cell with nothing added. They can be tail states, and they and the film's own traps can lie on the miscoordinated atoms that a fast quench leaves. U is the level at which a charge gains an electron less that at which it loses one. It is given only at sites where every carrier is on or beside the defect, and the spin on the Si changes in both steps with no bond between anions made or broken, so its mean needn't be the difference of the mean levels. A carrier counts as spread if under about half of it lies in a sphere of 15 atoms' volume. So small a cell can't hold a shallow, hydrogen-like state. A state with no unpaired electron is spin-restricted. Each method has its own state of each charge, which is the lowest that it found before any correction, except that one with a spread carrier has to be 0.7 eV lower to count, and one with a carrier trapped elsewhere 0.5 eV. Charges that weren't tried can be lower, as the film itself can trap further carriers. A bond is any contact within 0.45 Å of the covalent radii's sum that no third atom bridges at over 80°. But two cations, or two anions, that have two N or O neighbours in common count as bonded only if they share a filled orbital near the gap. Formation energies have the Fermi level at the method's own valence edge, and exchange atoms with Si and hcp Zn. They leave out what the glass itself gained, where undoing the defect shows a gain. If the Si held all the change, its formal valence would be the charge plus 2.", "charges_tried": ["+2", "+1", "0", "−1"], "sites": 6, "levels": [{"charges": "+2/+1", "above_valence_edge_in_hse06_ev": null, "below_conduction_edge_in_hse06_ev": null, "above_valence_edge_by_site_in_hse06_ev": [null, null, null, null, null, null], "notes_on_hse06": ["At all 6 sites there is no value, as a carrier is spread over the cell at charge +1."]}, {"charges": "+1/0", "above_valence_edge_in_hse06_ev": null, "below_conduction_edge_in_hse06_ev": null, "above_valence_edge_by_site_in_hse06_ev": [null, null, null, null, null, null], "notes_on_hse06": ["At 5 of the 6 sites there is no value, as a carrier is spread over the cell at charge +1.", "At 1 of the 6 sites there is no value, as a carrier is spread over the cell at charge +1 and 0."]}, {"charges": "0/−1", "above_valence_edge_in_hse06_ev": null, "below_conduction_edge_in_hse06_ev": null, "above_valence_edge_by_site_in_hse06_ev": [null, null, null, null, null, null], "notes_on_hse06": ["At 5 of the 6 sites there is no value, as a carrier is spread over the cell at charge −1.", "At 1 of the 6 sites there is no value, as a carrier is spread over the cell at charge 0 and −1."]}, {"charges": "+2/0", "above_valence_edge_in_hse06_ev": {"mean": 2.86, "standard_deviation": 0.14, "sites": 5}, "below_conduction_edge_in_hse06_ev": {"mean": -0.35, "standard_deviation": 0.18, "sites": 5}, "above_valence_edge_by_site_in_hse06_ev": [2.8, null, 3.02, 3.0, 2.71, 2.75], "above_valence_edge_in_r2scan_ev": {"mean": 1.86, "standard_deviation": 0.11, "sites": 3}, "notes_on_hse06": ["At 5 of the 6 sites it lies above the conduction edge, so charge 0 is at best metastable.", "At 5 of the 6 sites a carrier lies mainly on the film's atoms beyond the defect's first neighbours at charge 0, in a trap that the film has anyway or that the defect made.", "At 1 of the 6 sites there is no value, as a carrier is spread over the cell at charge 0."]}], "states_in_hse06": [{"charge": "+2", "sites_where_it_is_the_lowest_of_the_charges_tried_somewhere_in_the_gap": 6, "sites_by_unpaired_electrons": {"0": 6}, "bonds_of_the_added_Si": {"O": {"mean_number": 4.0, "mean_length_angstrom": 1.65}}, "formation_energy_in_r2scan_ev": {"mean": -5.56, "standard_deviation": 0.6, "sites": 6}}, {"charge": "+1", "sites_by_where_its_carriers_lie": {"some spread over the cell": 6}, "sites_where_it_is_the_lowest_of_the_charges_tried_somewhere_in_the_gap": 0}, {"charge": "0", "sites_by_where_its_carriers_lie": {"some trapped elsewhere in the film": 5, "some spread over the cell": 1}, "sites_where_it_is_the_lowest_of_the_charges_tried_somewhere_in_the_gap": 0, "sites_by_unpaired_electrons": {"0": 5}, "bonds_of_the_added_Si": {"O": {"mean_number": 4.0, "mean_length_angstrom": 1.64}}, "formation_energy_in_r2scan_ev": {"mean": -2.19, "standard_deviation": 0.31, "sites": 3}}, {"charge": "−1", "sites_by_where_its_carriers_lie": {"some spread over the cell": 6}, "sites_where_it_is_the_lowest_of_the_charges_tried_somewhere_in_the_gap": 0}], "film": {"cells": 6, "atoms_in_a_cell": {"O": 63, "Sn": 21, "Zn": 21}, "atoms_of_all_its_cells_by_number_of_bonds_in_r2scan": {"O": {"2": 3, "3": 251, "4": 124}, "Sn": {"4": 1, "5": 35, "6": 90}, "Zn": {"3": 5, "4": 87, "5": 31, "6": 3}}, "density_in_r2scan_rvv10_g_per_cm3": 6.31, "static_dielectric_constant_in_r2scan": 15.21, "electronic_dielectric_constant_in_r2scan": 4.31, "gap_in_hse06_ev": 2.5, "gap_in_r2scan_ev": 1.29, "cells_found_to_trap_one_hole_stably_with_nothing_added_in_hse06": "6 of 6", "level_of_that_hole_above_valence_edge_in_hse06_ev": {"mean": 0.72, "standard_deviation": 0.16, "sites": 6}, "cells_found_to_trap_one_electron_stably_with_nothing_added_in_hse06": "0 of 6"}, "run_times": ["a batch of r²SCAN relaxations in our DFT code, 94 runs (105 atoms): 14 to 1,346 s each on 16 vCPUs (AMD EPYC, Intel Xeon).", "a batch of r²SCAN single points in our DFT code, 6 runs (105 atoms): 11 to 14 s each on 16 vCPUs (AMD EPYC).", "a batch of HSE06 relaxations in our DFT code, 40 runs (105 atoms): 92 to 1,025 s each on 16 vCPUs (AMD EPYC, Intel Xeon).", "a batch of HSE06 single points in our DFT code, 6 runs (105 atoms): 33 to 40 s each on 16 vCPUs (AMD EPYC)."]}